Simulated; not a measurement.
{"fragment": "CHCCCHCCO", "formula": "C6H2O", "face": "Ir(100)", "about": "Part of a network of reactions for the thermal atomic layer deposition of Ir on itself. The slab was cut from the crystal at rev-vdW-DF2's lattice (a = 3.859 Å), and is 7.7 Å thick, with its lowest 60% of atoms held. In rev-vdW-DF2 its surface energy is 22% above that of the lowest face that was tried, (111). In rev-vdW-DF2's tests of this slab with Cl, CO and an adatom, a finer k-mesh than the energies' moved an energy of adsorption by up to 0.009 eV (0.5%), a wider cell (where the site was the same) by 0.02 eV (0.9%), and more held layers by 0.06 eV (3.3%), where the percentages are of those energies' mean size. This face is as it was cut. A real clean Ir(100) takes on a denser, nearly hexagonal top layer, which many adsorbates undo, and which wasn't calculated.", "method": "Plane-wave PAW DFT. rev-vdW-DF2 made the structures and vibrations, from starts that learned potentials proposed, and r²SCAN+rVV10, optB88-vdW and RPBE are single points on those structures. optB88-vdW is close kin to rev-vdW-DF2, so their agreement shows little, and RPBE has no dispersion, so it binds large fragments too weakly. A star marks what is adsorbed. Each fragment is alone in its cell on a clean face, where a film that grows is crowded and rough. Energies are electronic, with no zero-point energy unless they say so. The slab is Ir80, with its lowest 48 atoms held, in a cell of 1.19 nm² by 25 Å, with a dipole correction. Its k-mesh is 2×2 shifted for structures and 3×3 shifted for energies, which are extrapolated from a Gaussian smearing of 0.2 eV. Each energy had a search for lower electronic states. rev-vdW-DF2's also tested for a magnet, and the other methods have spin only where it found one. Free molecules and solids were relaxed in rev-vdW-DF2 too, in cells and meshes of their own, and each method has one cutoff for them and the slab. Atoms count as bonded within 1.22 times the sum of their covalent radii plus 0.1 Å, and hollows of different stacking aren't told apart. Wavenumbers are with the slab held still, so by the reduced mass the stretch of a bond to one of its atoms is too low, by up to about half where that atom is much the lighter.", "search": "The learned potential PET-MAD relaxed 112 starts, which were made by docking it at random sites. It then tried 96 changes to the lowest. Another learned potential relaxed 144 more starts. DFT relaxed 3 of the proposed structures.", "known_errors": ["Against 9 binding energies of H, O and small molecules on Ru, Rh and Ir, derived from measurements, the mean absolute error was 0.33 eV (29% of the mean size) in rev-vdW-DF2, 0.49 (43%) in r²SCAN+rVV10, 0.33 (29%) in optB88-vdW and 0.29 (25%) in RPBE. In rev-vdW-DF2, all of them were too strong. RPBE's error is mostly that of NH₃ and two alkanes, which it binds too weakly or not at all. In rev-vdW-DF2, 7 differences between them of over 0.2 eV (0.61 on average) were 25% off, and 100% had the right sign. So rev-vdW-DF2 missed our pass mark (0.2 eV and 25%, with differences under 50% off and 85% right in sign). Trends between faces are barely tested. No measured case had a halogen, a precursor or a large ligand, or was on Mo or a compound.", "A random 75 early fragments were searched again, about three times as hard and from another seed. In rev-vdW-DF2 that found a state over 0.1 eV lower (3% of a mean formation energy) in 6 of them, by at most 0.8 eV. The larger ones among them had had about 50 to 65 starts on PET-MAD, where later ones have 112."], "first_starts_that_became_something_else_on_PET-MAD": {"CCCCHCCO* + H*": 5, "CHCCCHC* + CO*": 2, "cyclo[C(CH)C(O)CCHC]*": 2, "cyclo[C(O)CCHCCCH]*": 1, "others": 2}, "formation_energy_eV": {"reaction": "6 CH4(g) + H2O(g) → CHCCCHCCO* + 12 H2(g)", "rev-vdW-DF2": 6.28, "r²SCAN+rVV10": 6.97, "optB88-vdW": 6.47, "RPBE": 8.51, "range": "2.23 eV, 32% of their mean size (0.69 eV without RPBE)", "signs": "agree"}, "in_rev-vdW-DF2": {"bonded": "C to 2 Ir (×4); C to 1 Ir (×2)", "bonds_to_the_slab_Å": {"C1–Ir(s)": [2.12, 2.12], "C3–Ir(s)": [2.13, 2.17], "C4–Ir(s)": [2.08, 2.19], "C5–Ir(s)": [2.33], "C7–Ir(s)": [2.03, 2.12], "C8–Ir(s)": [2.14]}, "own_bonds_Å": {"C1–H2": 1.1, "C1–C3": 1.42, "C3–C4": 1.37, "C4–C5": 1.46, "C5–H6": 1.09, "C5–C7": 1.44, "C7–C8": 1.5, "C8–O9": 1.21}, "bader_charge_e": -0.8, "bader_charges_e": {"C1": -0.16, "H2": 0.11, "C3": -0.24, "C4": -0.17, "C5": -0.0, "H6": 0.1, "C7": -0.22, "C8": 0.83, "O9": -1.05}, "work_function_eV": {"clean": 5.81, "with_it": 5.51}, "d_band_centre_of_the_bonded_atoms_when_clean_eV": -2.02, "largest_move_of_a_slab_atom_Å": 0.17, "wavenumbers_cm-1": "70 182 241 268 300 319 362 378 401 414 447 486 524 566 663 732 766 812 925 1051 1101 1138 1292 1589 1636 3018 3048", "poses_and_their_eV_above_it_on_the_structures_mesh": [["C to 2 Ir (×4); C to 1 Ir (×2)", 0.0], ["C to 2 Ir (×5); C to 1 Ir; O to 1 Ir", 0.2]], "structure_Å": "C1 0.00 0.00 1.59; H2 0.01 0.54 2.55; C3 -0.05 -1.42 1.53; C4 0.01 -2.79 1.61; C5 -0.51 -4.07 2.05; H6 -1.20 -4.10 2.90; C7 0.08 -5.26 1.49; C8 -0.38 -6.66 1.81; O9 -0.50 -7.18 2.89; Ir(s) -1.35 0.57 0.06; Ir(s) 1.38 0.54 0.08; Ir(s) -1.42 -2.15 0.06; Ir(s) 1.40 -2.27 0.15; Ir(s) -1.47 -4.88 0.09; Ir(s) 1.46 -4.98 0.03; Ir(s) -1.29 -7.58 0.10"}, "run_times": ["a search for a fragment's poses with the learned potential PET-MAD (89 atoms): 1,117 s on 16 vCPUs (Intel Xeon).", "relaxations with a learned potential, and not DFT (89 atoms): 23 s on one shared H100.", "rev-vdW-DF2 relaxation of a slab, 4 runs (80 to 89 atoms): 58 to 243 s each on 16 vCPUs (AMD EPYC, Intel Xeon).", "rev-vdW-DF2 single point on a slab, with a search for lower electronic states, 3 runs (80 to 89 atoms): 29 to 649 s each on 16 vCPUs (AMD EPYC).", "r²SCAN+rVV10 single point on a slab, with a search for lower electronic states, 2 runs (80 to 89 atoms): 193 to 497 s each on 16 vCPUs (AMD EPYC, Intel Xeon).", "optB88-vdW single point on a slab, with a search for lower electronic states, 2 runs (80 to 89 atoms): 49 to 192 s each on 16 vCPUs (AMD EPYC, Intel Xeon).", "RPBE single point on a slab, with a search for lower electronic states, 2 runs (80 to 89 atoms): 56 to 108 s each on 16 vCPUs (AMD EPYC).", "rev-vdW-DF2 force constants of an adsorbate by finite differences in the DFT code, 2 runs (89 atoms): 609 to 857 s each on 16 vCPUs (AMD EPYC)."]}